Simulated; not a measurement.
{"formula": "Cr3B7O13F", "space_group": "F-43c", "property": "electronic permittivity and Born charges", "method": {"name": "HSE06 perturbation theory, with the ions held, on the structure from r²SCAN+U (U = 1 eV on Cr), in its magnetic order and averaged over that order's domains", "program": "dft", "known_error": "In our tests of HSE06 on 15 magnetic insulators, beside four in which it gave no value or didn't finish, the electronic permittivity was typically 6% from the measured one, and no crystal's mean error was much over 10%, except in two compounds of Eu, whose values were 20 and 51% too high."}, "notes": ["The indices and the reflectance, at normal incidence, hold well below the gap and above the vibrations, and the polarisability is by Clausius and Mossotti's relation.", "Tensors have x along a and y in the plane of a and b, and a Born tensor is that of the atom at its site's listed position, with a row for each direction of the field. An element's sites are numbered in the structure's order.", "The remaining notes are on the crystal's structure and ground state.", "In our tests on oxides, the gap in r²SCAN with a U missed measured ones by 0.5 eV on average, and was about as often too wide as too narrow.", "r²SCAN+U can choose the wrong magnetic order, or give one to a crystal that really has none."], "caution": "Some of these results are doubtful; see the notes after them.", "structure": {"cell": {"a": 12.074}, "sites": [["Cr", "24c", 0, 0.25, 0.25], ["B", "24d", 0.25, 0, 0], ["B", "32e", 0.0801, 0.0801, 0.0801], ["O", "8a", 0, 0, 0], ["O", "96h", 0.0188, 0.0969, 0.1799], ["F", "8b", 0.25, 0.25, 0.25]], "relaxed_in": "r²SCAN+U (U = 1 eV on Cr)", "starting_structure": "a calculated one from the Alexandria database"}, "values": {"electronic_permittivity": 2.95, "refractive_index": 1.72, "principal_refractive_indices": [1.719, 1.719, 1.719], "birefringence": 0.0, "reflectance_below_the_gap": 0.07, "electronic_polarisability_Å3_per_formula_unit": 20.7, "electronic_permittivity_tensor": [[2.95, 0, 0], [0, 2.95, 0], [0, 0, 2.95]], "born_charges_e": [{"site": "Cr", "mean": 2.19, "tensor": [[1.62, 0, 0], [0, 2.48, 0], [0, 0, 2.48]]}, {"site": "B1", "mean": 2.42, "tensor": [[2.65, 0, 0], [0, 2.31, 0.07], [0, -0.07, 2.31]]}, {"site": "B2", "mean": 2.52, "tensor": [[2.52, -0.02, 0.06], [0.06, 2.52, -0.02], [-0.02, 0.06, 2.52]]}, {"site": "O1", "mean": -2.05}, {"site": "O2", "mean": -1.7, "tensor": [[-1.16, -0.03, 0.43], [-0.01, -1.92, 0.03], [0.5, 0.09, -2.03]]}, {"site": "F", "mean": -1.41}]}, "ground_state": {"method": "r²SCAN+U", "program": "dft", "energy_above_hull_meV_per_atom": 7, "magnetic_order": "antiferromagnetic", "kind_of_order_is_decided_in_this_method": false}, "notes_on_the_results": {"notes": ["The structure's stability wasn't tested in HSE06. In r²SCAN+U a vibration at Γ is imaginary, at 141i cm⁻¹.", "The remaining notes are on the crystal's structure and ground state.", "The lowest calculated mixture of competing phases rests on the fitted energy of Cr, with which that metal's compounds are usually off by 0.1 eV for each of its atoms, and seldom by over 0.3. Alloys and other metal-rich compounds of Cr are left out in r²SCAN+U, and one of them might lower the mixture.", "The magnetic order is undecided, since the lowest states are too close to rank with confidence.", "The gap depends on the order: in r²SCAN+U and on the same k-points, another state, with a net moment of 4.0 μB per formula unit, has a gap that is 0.36 eV narrower."]}, "run_times": {"this_property": ["HSE06 single point (48 atoms, 2×2×2 k-mesh, spin-polarised): 20 min on 16 vCPUs (Intel Xeon).", "HSE06 DFPT permittivity and Born charges with their ground state (48 atoms, 2×2×2 k-mesh, further k-points of its own for the field's response, spin-polarised): 16 min on 32 vCPUs (Intel Xeon).", "Together these used 14 vCPU-hours."]}}